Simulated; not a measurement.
{"formula": "Ba4B2ON4", "space_group": "Cmce", "property": "Seebeck coefficient against doping and temperature", "of": {"carriers": "electrons"}, "method": {"name": "Boltzmann equation at a constant relaxation time, on r²SCAN's bands with spin–orbit coupling", "program": "The DFT code and BoltzTraP2 26.3.1"}, "notes": ["BoltzTraP2 interpolated the bands from 117 k-points that symmetry leaves distinct, and misses further points near the edges by about 3 meV.", "Each mass is that of one parabolic band with as many electrons and the same conductivity or Seebeck coefficient.", "The values without an axis are for grains of all orientations side by side.", "While one sign of carrier conducts, the coefficient depends on how the relaxation time changes with energy, and not on its length. The second set of values has scattering in proportion to the density of states, which in doped crystals missed measurements by more, nearly always falling short, and sometimes had the wrong sign.", "The highest power factor is sought among the dopings of 10¹⁷ to 10²¹ per cm³ that give the coefficient the carriers' own sign, and leave the Fermi level within 0.5 eV of the gap.", "Doping only moves the Fermi level in the static crystal's bands, which is crude at 10²¹ per cm³. Phonon drag and polarons are left out, and whether the crystal can be so doped or so heated isn't calculated.", "The remaining notes are on the crystal's structure and ground state.", "The gap in r²SCAN is typically 20 to 30% too narrow, by our tests."], "caution": "Some of these results are doubtful; see the notes after them.", "structure": {"cell": {"a": 15.813, "b": 7.295, "c": 7.323}, "sites": [["Ba", "8d", 0.1741, 0, 0], ["Ba", "8f", 0, 0.1936, 0.3065], ["B", "8d", 0.3623, 0, 0], ["O", "4a", 0, 0, 0], ["N", "16g", 0.1342, 0.13, 0.6289]], "relaxed_in": "r²SCAN", "starting_structure": "a measured one from the Crystallography Open Database"}, "values": {"net_doping_per_cm3": [1e+18, 1e+19, 1e+20, 1e+21], "seebeck_coefficient_microvolt_per_K": {"300 K": [-637, -439, -244, -59], "600 K": [-697, -499, -301, -107], "900 K": [-736, -537, -339, -147]}, "seebeck_coefficient_with_scattering_by_density_of_states_microvolt_per_K": {"300 K": [-590, -394, -211, -47], "600 K": [-670, -472, -275, -79], "900 K": [-704, -506, -307, -109]}, "seebeck_coefficient_by_axis_microvolt_per_K": {"a": {"300 K": [-586, -389, -202, -69], "600 K": [-694, -496, -302, -142], "900 K": [-777, -579, -384, -215]}, "b": {"300 K": [-640, -442, -245, -49], "600 K": [-690, -492, -293, -94], "900 K": [-727, -529, -331, -139]}, "c": {"300 K": [-640, -442, -247, -69], "600 K": [-706, -508, -310, -116], "900 K": [-740, -542, -343, -147]}}, "conductivity_over_relaxation_time_1e18_per_ohm_m_s": {"300 K": [0.021, 0.21, 2.1, 19], "600 K": [0.019, 0.19, 1.8, 16], "900 K": [0.016, 0.16, 1.6, 14]}, "conductivity_over_relaxation_time_by_axis_1e18_per_ohm_m_s": {"a": {"300 K": [0.0035, 0.035, 0.31, 2.1], "600 K": [0.0025, 0.025, 0.24, 2.1], "900 K": [0.0024, 0.024, 0.24, 2.3]}, "b": {"300 K": [0.032, 0.32, 3.2, 28], "600 K": [0.028, 0.28, 2.8, 23], "900 K": [0.024, 0.24, 2.3, 20]}, "c": {"300 K": [0.026, 0.26, 2.6, 25], "600 K": [0.025, 0.25, 2.5, 23], "900 K": [0.022, 0.22, 2.2, 20]}}, "fermi_level_above_the_conduction_band_bottom_eV": {"300 K": [-0.12, -0.06, 0.0, 0.12], "600 K": [-0.3, -0.19, -0.06, 0.1], "900 K": [-0.5, -0.32, -0.14, 0.08]}, "conductivity_mass_in_electron_masses": {"300 K": [1.4, 1.4, 1.4, 1.5], "600 K": [1.5, 1.5, 1.5, 1.8], "900 K": [1.8, 1.8, 1.8, 2.0]}, "seebeck_mass_in_electron_masses": {"300 K": [3.0, 3.0, 3.0, 2.0], "600 K": [2.4, 2.4, 2.4, 1.9], "900 K": [2.2, 2.2, 2.2, 2.0]}, "highest_power_factor_over_relaxation_time_1e10_W_per_m_K2_s": {"300 K": 14, "600 K": 23, "900 K": 31}, "doping_at_that_power_factor_per_cm3": {"300 K": 3e+20, "600 K": 4e+20, "900 K": 7e+20}, "seebeck_coefficient_at_that_power_factor_microvolt_per_K": {"300 K": -165, "600 K": -179, "900 K": -180}, "gap_of_these_bands_eV": 3.24}, "ground_state": {"method": "r²SCAN", "program": "dft", "energy_above_hull_meV_per_atom": 0, "magnetic_order": "none"}, "notes_on_the_results": {"notes": ["The bands have a gap of 3.24 eV, against a gap of 3.24 eV without spin–orbit coupling.", "Within 0.3 eV of their bottom, the conduction bands have minima at a point near k = (0, 0.27, 0) (2 valleys), at Γ (one valley, 0.16 eV higher), at the zone-boundary point k = (0, 0, 0.5) (one valley, 0.26 eV higher), at a point near k = (0, 0.5, 0) (2 valleys, 0.27 eV higher) and further off at other points. Here k is in the reciprocal axes of the conventional cell. Valleys with a barrier of under 15 meV between them count as one."], "on_the_method": {"known_error": "In our only tests with gaps over 1 eV in r²SCAN, on three oxides and TiCoSb, whose gaps reach 2.2 eV, it fell short of all 14 measured coefficients, typically by a third."}}, "run_times": {"this_property": ["r²SCAN+SOC single point with band energies, 3 runs (22 atoms, 36 k-points): from 17 s (bands at 7 k-points) to 2.0 min (bands at 126 k-points) on 16 vCPUs (AMD EPYC), summing to 2.7 min.", "BoltzTraP2, band interpolation and Boltzmann transport (22 atoms, 19 bands, 117 irreducible k-points): 5 s on 4 vCPUs (AMD EPYC).", "BoltzTraP2, band interpolation and search for valleys (22 atoms, 19 bands, 117 irreducible k-points): 3 s on 4 vCPUs (AMD EPYC).", "Together these used 43 vCPU-minutes."]}}